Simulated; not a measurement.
{"formula": "Pd4CuGaAs", "space_group": "P4/mmm", "property": "electric field gradients and quadrupole couplings", "method": {"name": "r²SCAN", "program": "dft", "known_error": "In our tests on 74 crystals, 83 quadrupole couplings of various elements lay typically 10% from the measured ones, and within 25% four times in five, though small ones can be far off."}, "notes": ["The gradients are for atoms at rest. Vzz is the tensor's principal value of largest size. A coupling is the size of eQVzz/h, for the isotope's tabulated quadrupole moment Q (Stone, IAEA, INDC(NDS)-0833, 2021)."], "caution": "Some of these results are doubtful; see the notes after them.", "values": {"sites": {"Pd": {"Vzz_1e21_V_per_m2": null}, "Cu": {"Vzz_1e21_V_per_m2": -0.55, "asymmetry": 0.0, "Vzz_axis": "along c", "isotope": "63Cu", "quadrupole_coupling_size_MHz": 2.95, "highest_NQR_line_MHz": 1.47}, "Ga": {"Vzz_1e21_V_per_m2": -2.62, "asymmetry": 0.0, "isotope": "69Ga", "quadrupole_coupling_size_MHz": 10.8, "highest_NQR_line_MHz": 5.42}, "As": {"Vzz_1e21_V_per_m2": 1.66, "asymmetry": 0.0, "isotope": "75As", "quadrupole_coupling_size_MHz": 12.5, "highest_NQR_line_MHz": 6.24}}}, "structure": {"cell": {"a": 3.978, "c": 6.654}, "sites": [["Pd", "4i", 0, 0.5, 0.263], ["Cu", "1a", 0, 0, 0], ["Ga", "1c", 0.5, 0.5, 0], ["As", "1b", 0, 0, 0.5]], "relaxed_in": "r²SCAN", "starting_structure": "a calculated one, made by putting other elements into a structure from the Materials Project or the Crystallography Open Database and relaxing it with the learned potential PET-OMat"}, "ground_state": {"method": "r²SCAN", "program": "dft", "energy_above_hull_meV_per_atom": 33, "magnetic_order": "none"}, "notes_on_the_results": {"notes": ["In 10²¹ V/m², Vzz comes out as +2.71 (asymmetry 0.99) at Pd. That isn't given as a value, since it's what is left of large parts that cancel, on which our codes have disagreed.", "At Cu, a coarser mesh of k-points changes the gradient by 17%.", "By Löwdin's projections, Cu's d orbitals hold 9.76 electrons, and dxy + dx²−y² − (dxz + dyz)/2 − dz² is +0.01, with z along the axis of Vzz. These counts move charge from anions to cations, so they compare only between sites with like neighbours, and to about 0.03 electron. A positive imbalance makes Vzz more positive, but uneven p orbitals, which aren't counted, often outweigh it.", "At Ga and As, a coarser mesh of k-points may change the gradient by up to a quarter, or by 0.04 × 10²¹ V/m² where it is small.", "Where the asymmetry is near 1, Vzz's sign and axis say little."]}, "run_times": {"this_property": ["r²SCAN single point with electric field gradients (7 atoms, 3,872 k-points): 13 s on 16 vCPUs (Intel Xeon).", "r²SCAN single point with electric field gradients (7 atoms, 1,728 k-points): 19 s on 4 vCPUs (AMD EPYC).", "r²SCAN single point (7 atoms, 810 k-points): 15 s on 4 vCPUs (AMD EPYC).", "Together these used 5.7 vCPU-minutes."]}}